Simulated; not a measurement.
{"formula": "C10H10Cl2N2OS", "space_group": "P-1", "property": "Bader charges", "method": {"name": "r²SCAN+rVV10, with Bader's analysis of the density", "program": "our DFT code", "known_error": "In our tests on over 100 crystals, our DFT code's and VASP's mean charges of an element differed by 0.01 e in the median, and by about 0.3 e at most, in perchlorates, where our DFT code's match a calculation with all the electrons."}, "notes": ["Sites are numbered by element in the order of the structure's list, and are given only where an element's atoms differ by 0.05 e or more.", "A Bader charge is not an oxidation state: in a salt it's usually smaller, and in an alloy it also counts how the atoms share the space.", "Our own script averages the atoms' charges, and gives any maximum of the density on a bond between two like atoms of a non-metal or metalloid to those atoms.", "The remaining notes are on the crystal's structure and ground state.", "In a crystal of molecules, the gap in r²SCAN+rVV10 was typically 35 to 45% narrower than by G₀W₀ in our tests."], "structure": {"cell": {"a": 5.335, "b": 8.783, "c": 12.311, "alpha": 100.58, "beta": 94.16, "gamma": 92.9}, "sites": [["C", "2i", 0.0421, 0.3306, 0.2488], ["C", "2i", 0.0284, 0.766, 0.8526], ["C", "2i", 0.1073, 0.6733, 0.6644], ["C", "2i", 0.2363, 0.3143, 0.7346], ["C", "2i", 0.2441, 0.8646, 0.8673], ["C", "2i", 0.3248, 0.7733, 0.6771], ["C", "2i", 0.351, 0.1435, 0.4406], ["C", "2i", 0.3642, 0.308, 0.6287], ["C", "2i", 0.3697, 0.4254, 0.832], ["C", "2i", 0.3927, 0.8692, 0.7798], ["H", "2i", 0.054, 0.5983, 0.5847], ["H", "2i", 0.0443, 0.35, 0.7201], ["H", "2i", 0.1184, 0.1217, 0.5617], ["H", "2i", 0.2098, 0.4084, 0.2605], ["H", "2i", 0.2143, 0.1973, 0.753], ["H", "2i", 0.2513, 0.4473, 0.9007], ["H", "2i", 0.2973, 0.9374, 0.9473], ["H", "2i", 0.4312, 0.5352, 0.8105], ["H", "2i", 0.4068, 0.6738, 0.5195], ["H", "2i", 0.4388, 0.0543, 0.2081], ["O", "2i", 0.4612, 0.5999, 0.3814], ["N", "2i", 0.2629, 0.1926, 0.5439], ["N", "2i", 0.4627, 0.7637, 0.5839], ["S", "2i", 0.2202, 0.9791, 0.362], ["Cl", "2i", 0.1559, 0.2374, 0.0374], ["Cl", "2i", 0.3513, 0.6552, 0.1162]], "relaxed_in": "r²SCAN+rVV10", "starting_structure": "a measured one from the Crystallography Open Database"}, "values": {"mean_charges_e": {"C": 0.27, "H": 0.17, "O": -1.23, "N": -1.33, "S": 0.03, "Cl": -0.28}, "charges_of_unlike_sites_e": {"C1": 0.01, "C2": 0.04, "C3": -0.02, "C4": -0.01, "C5": 0.03, "C6": 0.39, "C7": 0.72, "C8": 1.48, "C9": 0.11, "C10": 0.0, "H1": 0.04, "H2": 0.08, "H3": 0.48, "H4": 0.11, "H5": 0.07, "H6": 0.1, "H7": 0.08, "H8": 0.08, "H9": 0.51, "H10": 0.12, "Cl1": -0.25, "Cl2": -0.31}, "mean_basin_volumes_Å3": {"C": 9.1, "H": 5.5, "O": 17.6, "N": 13.6, "S": 29.4, "Cl": 29.8}}, "ground_state": {"method": "r²SCAN+rVV10", "program": "our DFT code", "energy_above_hull_meV_per_atom": 269, "magnetic_order": "none"}, "notes_on_the_results": {"notes": ["The remaining notes are on the crystal's structure and ground state.", "Its volume ends 6% smaller than in the measured structure from which it began. The calculation leaves out thermal and zero-point expansion."]}, "run_times": {"this_property": ["Our DFT code, r²SCAN+rVV10 single point with Bader charges (52 atoms, 84 k-points): 22 s on 16 vCPUs (AMD EPYC)."]}}